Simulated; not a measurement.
{"formula": "AgTaF6", "space_group": "P-31c", "property": "infrared spectrum", "method": {"name": "r²SCAN, from the harmonic vibrations at Γ and the Born charges", "program": "dft", "known_error": "In our tests of r²SCAN on 200 measured infrared and Raman lines of 41 crystals, half of the frequencies were within 1.6% and nine in ten within 7%, soft ones worst, but no intensity was compared with a measurement."}, "notes": ["By symmetry, the optical modes are 3A1g + 7Eg, seen in Raman spectra alone; 4A2u + 8Eu, seen in infrared spectra alone; and 4A1u + 4A2g, seen in neither.", "Only a few kinds of bond are examined in naming a mode's motion, so it may also stretch others.", "The lines are at their harmonic, transverse frequencies. Stability away from Γ wasn't calculated. Intensities are areas, averaged over directions and for a mole of the formula as it's written. A relative one has the largest as 100, and is null where symmetry forbids the line. Brackets give the direction of the field that is absorbed. Only the main shares of the kinetic energy are given.", "The values leave out spin–orbit coupling.", "The remaining notes are on the crystal's structure and ground state.", "r²SCAN puts Cu's and Ag's filled d levels too high, so such a compound's gap is typically 1 to 2 eV too narrow, and can close.", "With spin–orbit coupling a gap in r²SCAN is usually too narrow, so it needn't be nearer the real one than the gap without."], "caution": "Some of these results are doubtful; see the notes after them.", "structure": {"cell": {"a": 5.284, "c": 10.812}, "sites": [["Ag", "2c", "1/3", "2/3", 0.25], ["Ta", "2b", 0, 0, 0], ["F", "12i", 0.0047, 0.2957, 0.103]], "relaxed_in": "r²SCAN", "starting_structure": "a calculated one from the Alexandria database"}, "values": {"infrared_active_lines": 12, "strongest_line_cm-1": 571, "its_intensity_km_per_mol": 631, "total_intensity_km_per_mol": 2206, "highest_polar_longitudinal_frequency_cm-1": 660, "lines": [{"frequency_cm-1": 37, "symmetry": "Eu (⊥ c)", "relative_intensity": 0, "raman_active": false, "kinetic_energy": "Ta 58%, F 42%", "motion": "shifts TaF₆ groups"}, {"frequency_cm-1": 40, "symmetry": "Eg", "relative_intensity": null, "raman_active": true, "kinetic_energy": "Ag 51%, F 49%"}, {"frequency_cm-1": 56, "symmetry": "A2g", "relative_intensity": null, "raman_active": false, "kinetic_energy": "F 50%, Ag 50%"}, {"frequency_cm-1": 62, "symmetry": "A1u", "relative_intensity": null, "raman_active": false, "kinetic_energy": "Ta 58%, F 42%", "motion": "shifts TaF₆ groups"}, {"frequency_cm-1": 68, "symmetry": "Eg", "relative_intensity": null, "raman_active": true, "kinetic_energy": "F 100%", "motion": "turns TaF₆ groups"}, {"frequency_cm-1": 73, "symmetry": "Eu (⊥ c)", "relative_intensity": 7, "raman_active": false, "kinetic_energy": "Ag 64%, F 24%"}, {"frequency_cm-1": 90, "symmetry": "A2u (∥ c)", "relative_intensity": 4, "raman_active": false, "kinetic_energy": "Ag 54%, F 38%"}, {"frequency_cm-1": 99, "symmetry": "Eg", "relative_intensity": null, "raman_active": true, "kinetic_energy": "F 51%, Ag 49%"}, {"frequency_cm-1": 123, "symmetry": "Eu (⊥ c)", "relative_intensity": 0, "raman_active": false, "kinetic_energy": "F 95%", "motion": "bends TaF₆ groups"}, {"frequency_cm-1": 126, "symmetry": "A1g", "relative_intensity": null, "raman_active": true, "kinetic_energy": "F 100%", "motion": "turns TaF₆ groups"}, {"frequency_cm-1": 133, "symmetry": "Eu (⊥ c)", "relative_intensity": 0, "raman_active": false, "kinetic_energy": "F 88%", "motion": "bends TaF₆ groups"}, {"frequency_cm-1": 155, "symmetry": "A2g", "relative_intensity": null, "raman_active": false, "kinetic_energy": "F 52%, Ag 48%"}, {"frequency_cm-1": 179, "symmetry": "A2u (∥ c)", "relative_intensity": 12, "raman_active": false, "kinetic_energy": "F 87%", "motion": "bends TaF₆ groups"}, {"frequency_cm-1": 180, "symmetry": "A1u", "relative_intensity": null, "raman_active": false, "kinetic_energy": "F 92%", "motion": "bends TaF₆ groups"}, {"frequency_cm-1": 203, "symmetry": "A2u (∥ c)", "relative_intensity": 8, "raman_active": false, "kinetic_energy": "F 63%, Ta 31%", "motion": "bends TaF₆ groups"}, {"frequency_cm-1": 207, "symmetry": "Eu (⊥ c)", "relative_intensity": 22, "raman_active": false, "kinetic_energy": "F 76%, Ta 23%", "motion": "bends TaF₆ groups"}, {"frequency_cm-1": 215, "symmetry": "Eu (⊥ c)", "relative_intensity": 12, "raman_active": false, "kinetic_energy": "F 76%, Ta 21%", "motion": "bends TaF₆ groups"}, {"frequency_cm-1": 232, "symmetry": "A1u", "relative_intensity": null, "raman_active": false, "kinetic_energy": "F 84%, Ta 16%", "motion": "bends TaF₆ groups"}, {"frequency_cm-1": 268, "symmetry": "Eg", "relative_intensity": null, "raman_active": true, "kinetic_energy": "F 100%", "motion": "bends TaF₆ groups"}, {"frequency_cm-1": 273, "symmetry": "Eg", "relative_intensity": null, "raman_active": true, "kinetic_energy": "F 99%", "motion": "bends TaF₆ groups"}, {"frequency_cm-1": 278, "symmetry": "A2g", "relative_intensity": null, "raman_active": false, "kinetic_energy": "F 98%", "motion": "bends TaF₆ groups"}, {"frequency_cm-1": 278, "symmetry": "A1g", "relative_intensity": null, "raman_active": true, "kinetic_energy": "F 100%", "motion": "bends TaF₆ groups"}, {"frequency_cm-1": 540, "symmetry": "Eu (⊥ c)", "relative_intensity": 98, "raman_active": false, "kinetic_energy": "F 85%, Ta 15%", "motion": "stretches Ta–F antisymmetrically"}, {"frequency_cm-1": 549, "symmetry": "Eu (⊥ c)", "relative_intensity": 86, "raman_active": false, "kinetic_energy": "F 86%", "motion": "stretches Ta–F antisymmetrically"}, {"frequency_cm-1": 565, "symmetry": "Eg", "relative_intensity": null, "raman_active": true, "kinetic_energy": "F 100%", "motion": "stretches Ta–F antisymmetrically"}, {"frequency_cm-1": 571, "symmetry": "A2u (∥ c)", "relative_intensity": 100, "raman_active": false, "kinetic_energy": "F 84%, Ta 16%", "motion": "stretches Ta–F antisymmetrically"}, {"frequency_cm-1": 573, "symmetry": "Eg", "relative_intensity": null, "raman_active": true, "kinetic_energy": "F 100%", "motion": "stretches Ta–F antisymmetrically"}, {"frequency_cm-1": 661, "symmetry": "A1u", "relative_intensity": null, "raman_active": false, "kinetic_energy": "F 82%, Ta 18%", "motion": "stretches Ta–F antisymmetrically"}, {"frequency_cm-1": 684, "symmetry": "A2g", "relative_intensity": null, "raman_active": false, "kinetic_energy": "F 100%", "motion": "stretches Ta–F symmetrically"}, {"frequency_cm-1": 686, "symmetry": "A1g", "relative_intensity": null, "raman_active": true, "kinetic_energy": "F 100%", "motion": "stretches Ta–F symmetrically"}]}, "ground_state": {"method": "r²SCAN", "program": "dft", "energy_above_hull_meV_per_atom": 6, "magnetic_order": "none"}, "notes_on_the_results": {"notes": ["The second strongest line, at 540 cm⁻¹, is 98% as strong as the strongest, so a small error could make them change places.", "The Born charges, as means over directions and each element's atoms, are 1.41 for Ag, 5.34 for Ta and −1.13 for F. A line's dipole needn't follow from the mean Born charges, since their principal values run from −2.18 to −0.57 for F.", "The remaining notes are on the crystal's structure and ground state.", "The crystal lies 6 meV per atom above another structure of this formula, a measured one (COD 1509333) in space group P4_2/mcm."]}, "run_times": {"this_property": ["r²SCAN DFPT Γ-point phonons, permittivity and Born charges with their ground state (16 atoms, 48 k-points, further k-points of its own for the field's response): 39 s on 16 vCPUs (Intel Xeon)."]}}